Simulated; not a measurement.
{"fragment": "Mo(C6H6)2", "formula": "MoC12H12", "covered_by": "Si*, 26 in the cell, or 15.7 a nm²", "abbreviations": {"C6H6": "benzene, C6H6"}, "face": "tetragonal MoSi₂(112)", "about": "Part of a network of reactions for the thermal atomic layer deposition of MoSi2 on itself. The slab was cut from the crystal at rev-vdW-DF2's lattice (a = 3.215, c = 7.867 Å), and is 8.3 Å thick, with its lowest 57% of atoms held and Si outermost. In rev-vdW-DF2 it had the lowest surface energy of 19 endings of 9 low-index faces that aren't polar, each in its smallest cell, at chemical potentials midway between those of the film's equilibria with its two neighbouring solids. In rev-vdW-DF2's tests of this slab with Cl, CO and an adatom, a finer k-mesh than the energies' moved an energy of adsorption by up to 0.02 eV (1.8%), a wider cell (where the site was the same) by 0.03 eV (2.3%), and more held layers by 0.09 eV (7.4%), where the percentages are of those energies' mean size. Its outer atoms shift off their symmetric places, in patterns that lie within 0.02 eV a cell of one another. The film is taken to be this form of the crystal, though it may grow in another, or be amorphous.", "method": "Plane-wave PAW DFT in our DFT code. rev-vdW-DF2 made the structures and vibrations, from starts that learned potentials proposed, and r²SCAN+rVV10, optB88-vdW and RPBE are single points on those structures. optB88-vdW is close kin to rev-vdW-DF2, so their agreement shows little. RPBE has no dispersion, so it binds large fragments too weakly, to the slab and to each other. A star marks what is adsorbed. Energies are electronic, with no zero-point energy unless they say so. PET-MAD ran with D3 dispersion. The slab is Mo32Si80, with its lowest 64 atoms held, in a cell of 1.65 nm² by 30 Å, with a dipole correction. Its k-mesh is 2×2 shifted for structures and 2×2 shifted for energies, which are extrapolated from a Gaussian smearing of 0.2 eV. Each energy had a search for lower electronic states. rev-vdW-DF2's also tested for a magnet, and the other methods have spin only where it found one. In a bond or a structure the slab's atoms are marked (s) and the layer's (l), and z is from the slab's highest atom under the layer alone. Atoms count as bonded within 1.22 times the sum of their covalent radii plus 0.1 Å, and hollows of different stacking aren't told apart. Wavenumbers are with the slab held still, so by the reduced mass the stretch of a bond to one of its atoms is too low, by up to about half where that atom is much the lighter. The layer is held still too, so the stretch of a heavy atom's bond to one of its light atoms can be several times too low. The layer serves as the surface. Its atoms stay near their places in the lowest arrangement found in which all touch the slab, and none of the slab's moves by over about 1.8 Å. Each energy is taken against that layer alone. Whatever the equation names is added to the whole layer. Whether such a layer would form, or last at a process's temperature, isn't tested here.", "the_layer_alone_in_rev-vdW-DF2": {"copies_by_their_bonds": {"Si to 1 Si": 10, "Si to 1 Mo and 2 Si": 4, "Si to 1 Mo and 3 Si": 4, "Si to 1 Mo and 4 Si": 2, "Si to 2 Si": 2, "Si to 1 Mo and 1 Si": 2, "Si to 4 Si": 1, "Si to 3 Si": 1}, "contacts_of_bonding_length_between_copies": {"Si–Si": 41}, "it_rebuilds_the_face": "It moves atoms of the slab by up to about 1.4 Å."}, "known_errors": ["Against 9 binding energies of H, O and small molecules on Ru, Rh and Ir, derived from measurements, the mean absolute error was 0.33 eV (29% of the mean size) in rev-vdW-DF2, 0.49 (43%) in r²SCAN+rVV10, 0.33 (29%) in optB88-vdW and 0.29 (25%) in RPBE. In rev-vdW-DF2, all of them were too strong. RPBE's error is mostly that of NH₃ and two alkanes, which it binds too weakly or not at all. In rev-vdW-DF2, 7 differences between them of over 0.2 eV (0.61 on average) were 25% off, and 100% had the right sign. So rev-vdW-DF2 missed our pass mark (0.2 eV and 25%, with differences under 50% off and 85% right in sign). Trends between faces are barely tested. No measured case had a halogen, a precursor or a large ligand, or was on Mo or a compound.", "In all 26 whole reactions that were checked against tabulated enthalpies (of metal halides, carbonyls and RuO₄), all four methods put the way from the gaseous precursor to the film too far uphill, by a mean 1.6 to 1.9 eV a molecule (47% to 57% of the mean size). Their spread doesn't show this error, and how it's shared among the steps is unknown.", "That check is of clean faces. Among spectators only two values were checked, water's binding among O on Ru and CO's barrier to burning among O on Rh (with 0.44 of a layer, against the measured 0.5), and the mean absolute error was 0.18 eV (20% of the mean size) in rev-vdW-DF2, 0.33 (37%) in r²SCAN+rVV10, 0.18 (21%) in optB88-vdW and 0.27 (30%) in RPBE. These are too few for a pass.", "A lower arrangement may exist. A fragment that is no step's reactant has seldom had such a start.", "Of 161 random states and tops on covered faces, a search twice as long from another seed found one lower by over 0.1 eV for 29 (18%), by 1.12 eV at most, and only a higher one for 25. It found one for 1 of the 2 that had none.", "In 14 random cases with no spin in the narrower cells, VASP's r²SCAN+rVV10 gave the saddles' heights over their two ends within 0.008 eV of this program's on average (1.0% of their mean size), and 0.04 eV at worst."], "search": "The learned potential PET-MAD relaxed 112 starts, and then 96 changes to the lowest. The starts brought the free molecule down onto the layer, so a lower form may lie behind a barrier. Another learned potential relaxed the lowest again, with more starts. DFT relaxed 4 of the proposed structures.", "reaction": "Mo(C6H6)2(g) → Mo(C6H6)2*", "its_energy_eV": {"covered": {"rev-vdW-DF2": -1.06, "r²SCAN+rVV10": -1.18, "optB88-vdW": -1.26, "RPBE": -0.07, "range": "1.19 eV, 133% of their mean size (0.20 eV without RPBE)", "signs": "agree"}, "clean": {"rev-vdW-DF2": -1.04, "r²SCAN+rVV10": -1.11, "optB88-vdW": -1.15, "RPBE": 0.18}}, "rise_from_the_clean_face_eV": {"rev-vdW-DF2": -0.02, "r²SCAN+rVV10": -0.07, "optB88-vdW": -0.1, "RPBE": -0.25, "range": "0.23 eV, 209% of their mean size (0.08 eV without RPBE)", "signs": "too near zero to tell"}, "in_rev-vdW-DF2": {"bonded": "no bond to the slab", "bonded_on_the_clean_face": "no bond to the slab", "bonds_to_the_slab_Å": "none, and the nearest contact is 2.81 Å", "own_bonds_Å": {"Mo1–C2": 2.3, "Mo1–C4": 2.29, "C2–C4": 1.42, "Mo1–C6": 2.28, "C4–C6": 1.42, "Mo1–C8": 2.27, "C6–C8": 1.42, "Mo1–C10": 2.28, "C8–C10": 1.42, "Mo1–C12": 2.29, "C2–C12": 1.42, "C10–C12": 1.42, "Mo1–C14": 2.27, "Mo1–C16": 2.27, "C14–C16": 1.42, "Mo1–C18": 2.29, "C16–C18": 1.42, "Mo1–C20": 2.3, "C18–C20": 1.42, "Mo1–C22": 2.29, "C20–C22": 1.42, "Mo1–C24": 2.28, "C14–C24": 1.42, "C22–C24": 1.42}, "bader_charge_e": 0.33, "bader_charges_e": {"Mo1": 1.09, "C2": -0.11, "C4": -0.11, "C6": -0.11, "C8": -0.12, "C10": -0.11, "C12": -0.11, "C14": -0.12, "C16": -0.11, "C18": -0.11, "C20": -0.11, "C22": -0.11, "C24": -0.11}, "work_function_eV": {"the_layer_alone": 4.7, "with_it": 3.54}, "moment_of_the_cell_μB": 0.43, "wavenumbers_cm-1": "24 35 39 42 48 58 73 114 124 280 336 340 356 368 372 412 412 450 453 588 588 612 612 616 628 761 766 824 824 842 842 846 848 891 892 908 913 961 963 988 990 990 992 992 996 1107 1111 1120 1122 1125 1127 1305 1307 1364 1386 1411 1412 1414 1415 1446 1447 1491 1491 3062 3071 3075 3077 3078 3078 3082 3083 3089 3090 3093 3094", "structure_Å": "Mo1 0.00 0.00 6.08; C2 1.14 1.32 4.58; H3 1.11 1.27 3.49; C4 2.09 0.54 5.29; H5 2.77 -0.11 4.74; C6 2.11 0.58 6.71; H7 2.83 -0.04 7.26; C8 1.19 1.40 7.41; H9 1.20 1.42 8.51; C10 0.23 2.18 6.70; H11 -0.49 2.79 7.24; C12 0.21 2.14 5.28; H13 -0.53 2.71 4.72; C14 -1.07 -1.25 7.64; H15 -0.99 -1.15 8.73; C16 -2.05 -0.49 6.94; H17 -2.72 0.18 7.48; C18 -2.14 -0.60 5.52; H19 -2.87 -0.01 4.97; C20 -1.25 -1.46 4.82; H21 -1.32 -1.53 3.73; C22 -0.27 -2.21 5.52; H23 0.43 -2.83 4.96; C24 -0.18 -2.10 6.93; H25 0.59 -2.66 7.47"}, "doubts": ["Some of these results are doubtful; see the notes after them."], "notes_on_the_results": {"doubts": ["The layer itself may not last. In rev-vdW-DF2 a structure of it in which a copy rose out of contact with the slab lay 0.45 eV lower, and was set aside."]}, "run_times": ["a search for a fragment's layers with the learned potential PET-MAD (151 atoms): 5,990 s on 16 vCPUs (AMD EPYC).", "anneals by molecular dynamics, and relaxations with a learned potential, and not DFT, 2 runs (138 to 140 atoms): 32 to 97 s each on one shared H100.", "relaxations with a learned potential, and not DFT, 3 runs (138 to 163 atoms): 2 to 31 s each on one shared H100.", "rev-vdW-DF2 relaxation of a slab in our DFT code, 15 runs (138 to 163 atoms): 125 to 1,508 s each on 16 vCPUs (AMD EPYC, Intel Xeon).", "rev-vdW-DF2 single point on a slab in our DFT code, with a search for lower electronic states, 5 runs (138 to 163 atoms): 54 to 408 s each on 16 vCPUs (AMD EPYC, Intel Xeon).", "a search for a fragment's poses with the learned potential PET-MAD (163 atoms): 1,869 s on 16 vCPUs (Intel Xeon).", "r²SCAN+rVV10 single point on a slab in our DFT code, with a search for lower electronic states, 2 runs (138 to 163 atoms): 135 to 407 s each on 16 vCPUs (AMD EPYC).", "optB88-vdW single point on a slab in our DFT code, with a search for lower electronic states, 2 runs (138 to 163 atoms): 101 to 240 s each on 16 vCPUs (AMD EPYC, Intel Xeon).", "RPBE single point on a slab in our DFT code, with a search for lower electronic states, 2 runs (138 to 163 atoms): 82 to 308 s each on 16 vCPUs (Intel Xeon).", "rev-vdW-DF2 force constants of an adsorbate by finite differences in our DFT code, 5 runs (163 atoms): 1,474 to 2,959 s each on 16 vCPUs (AMD EPYC, Intel Xeon)."]}